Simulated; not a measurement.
{"formula": "SrPd2GaAl", "space_group": "P4/nmm", "property": "electric field gradients and quadrupole couplings", "method": {"name": "r²SCAN", "program": "our DFT code", "known_error": "In our tests on 74 crystals, 83 quadrupole couplings of various elements lay typically 10% from the measured ones, and within 25% four times in five, though small ones can be far off."}, "notes": ["The gradients are for atoms at rest. Vzz is the tensor's principal value of largest size. A coupling is the size of eQVzz/h, for the isotope's tabulated quadrupole moment Q (Stone, IAEA, INDC(NDS)-0833, 2021). A site's number counts its element's sites in the structure's order."], "caution": "Some of these results are doubtful; see the notes after them.", "structure": {"origin_choice": 2, "cell": {"a": 4.505, "c": 9.855}, "sites": [["Sr", "2c", 0.25, 0.25, 0.2483], ["Pd", "2a", 0.75, 0.25, 0], ["Pd", "2c", 0.25, 0.25, 0.6267], ["Ga", "2b", 0.75, 0.25, 0.5], ["Al", "2c", 0.25, 0.25, 0.8835]], "relaxed_in": "r²SCAN", "starting_structure": "a calculated one from the Open Quantum Materials Database"}, "values": {"sites": {"Sr": {"Vzz_1e21_V_per_m2": 0.73, "asymmetry": 0.0, "isotope": "87Sr", "quadrupole_coupling_size_MHz": 5.36, "highest_NQR_line_MHz": 0.893}, "Pd1": {"Vzz_1e21_V_per_m2": 9.38, "asymmetry": 0.0, "isotope": "105Pd", "quadrupole_coupling_size_MHz": 150, "highest_NQR_line_MHz": 44.9}, "Pd2": {"Vzz_1e21_V_per_m2": -1.09, "asymmetry": 0.0, "isotope": "105Pd", "quadrupole_coupling_size_MHz": 17.4, "highest_NQR_line_MHz": 5.21}, "Ga": {"Vzz_1e21_V_per_m2": 0.82, "asymmetry": 0.0, "isotope": "69Ga", "quadrupole_coupling_size_MHz": 3.41, "highest_NQR_line_MHz": 1.7}, "Al": {"Vzz_1e21_V_per_m2": -0.77, "asymmetry": 0.0, "Vzz_axis": "along c (towards a neighbouring Pd)", "isotope": "27Al", "quadrupole_coupling_size_MHz": 2.71, "highest_NQR_line_MHz": 0.814}}}, "ground_state": {"method": "r²SCAN", "program": "our DFT code", "energy_above_hull_meV_per_atom": 43, "magnetic_order": "none"}, "notes_on_the_results": {"notes": ["By Löwdin's projections, Al's p orbital along the axis of Vzz holds 0.75 electrons, and the two across it 0.70 each on average. These counts move charge from anions to cations, so they compare only between sites with like neighbours, and to about 0.03 electron. In our tests an imbalance of under 0.2 electron followed the gradient poorly.", "The gradient at Pd1 and Pd2 is what is left of large parts that cancel. In our repeats of gradients over 0.3 × 10²¹ V/m² that passed our other checks, our DFT code's and VASP's sizes differed by over a quarter at 3 of 36 sites of Pd and 12 of 55 of Pt.", "At Sr, Pd1, Pd2 and Ga, a coarser mesh of k-points may change the gradient by up to a quarter, or by 0.04 × 10²¹ V/m² where it is small."]}, "run_times": {"this_property": ["Our DFT code, r²SCAN single point with electric field gradients, 2 runs (10 atoms): 11 s (968 k-points) and 16 s (1,960 k-points) on 16 vCPUs (AMD EPYC).", "Our DFT code, r²SCAN single point (10 atoms, 432 k-points): 27 s on 4 vCPUs (AMD EPYC).", "Together these used 9.0 vCPU-minutes."]}}